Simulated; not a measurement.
{"formula": "Ni5O6", "space_group": "C2/m", "property": "electric field gradients and quadrupole couplings", "method": {"name": "r²SCAN+U (U = 2.4 eV on Ni)", "program": "our DFT code", "known_error": "In our tests on 74 crystals, none a known magnet or with a U, 83 quadrupole couplings lay typically 10% from the measured ones, but small ones can be far off, and in four salts with nearly degenerate d orbitals Fe's Mössbauer splittings were mostly 1.6 to 3 times too large."}, "notes": ["The gradients are for atoms at rest. Vzz is the tensor's principal value of largest size. A coupling is the size of eQVzz/h, for the isotope's tabulated quadrupole moment Q (Stone, IAEA, INDC(NDS)-0833, 2021). A site's number counts its element's sites in the structure's order.", "The remaining notes are on the crystal's structure and ground state.", "In our tests on oxides of divalent Mn or Ni, the gap in r²SCAN with a U was mostly too narrow, by up to 1.8 eV.", "r²SCAN+U can choose the wrong magnetic order, or give one to a crystal that really has none."], "caution": "Some of these results are doubtful; see the notes after them.", "structure": {"cell": {"a": 5.126, "b": 8.653, "c": 5.108, "beta": 111.01}, "sites": [["Ni", "2a", 0, 0, 0], ["Ni", "4g", 0, 0.3393, 0], ["Ni", "4h", 0, 0.1694, 0.5], ["O", "4i", 0.2571, 0, 0.7788], ["O", "8j", 0.2215, 0.1848, 0.2335]], "relaxed_in": "r²SCAN+U (U = 2.4 eV on Ni)", "starting_structure": "a calculated one from the Materials Project"}, "values": {"sites": {"Ni1": {"Vzz_1e21_V_per_m2": -3.99, "asymmetry": 0.29, "isotope": "61Ni", "quadrupole_coupling_size_MHz": 15.6, "highest_NQR_line_MHz": 7.92}, "Ni2": {"Vzz_1e21_V_per_m2": -2.25, "asymmetry": 0.24, "isotope": "61Ni", "quadrupole_coupling_size_MHz": 8.82, "highest_NQR_line_MHz": 4.45}, "Ni3": {"Vzz_1e21_V_per_m2": -2.36, "asymmetry": 0.52, "isotope": "61Ni", "quadrupole_coupling_size_MHz": 9.26, "highest_NQR_line_MHz": 4.83}, "O1": {"Vzz_1e21_V_per_m2": -7.91, "asymmetry": 0.0, "Vzz_axis": "towards a neighbouring Ni", "isotope": "17O", "quadrupole_coupling_size_MHz": 4.9, "highest_NQR_line_MHz": 1.47}, "O2": {"Vzz_1e21_V_per_m2": 4.05, "asymmetry": 0.05, "Vzz_axis": "towards a neighbouring Ni", "isotope": "17O", "quadrupole_coupling_size_MHz": 2.51, "highest_NQR_line_MHz": 0.752}}}, "ground_state": {"method": "r²SCAN+U", "program": "our DFT code", "energy_above_hull_meV_per_atom": 55, "magnetic_order": "ferrimagnetic", "kind_of_order_is_decided_in_this_method": false}, "notes_on_the_results": {"notes": ["By Löwdin's projections, O1's p orbital along the axis of Vzz holds 1.84 electrons, and the two across it 1.66 each on average; O2's p orbital along the axis of Vzz holds 1.62 electrons, and the two across it 1.76 each on average. These counts move charge from anions to cations, so they compare only between sites with like neighbours, and to about 0.03 electron. In our tests an imbalance of under 0.2 electron followed the gradient poorly.", "The gradient at Ni1, Ni2 and Ni3 is less sure than the known error says. In our repeats of gradients over 0.3 × 10²¹ V/m² that passed our other checks, our DFT code's and VASP's sizes differed by over a quarter at 17 of 48 sites of Ni and 12 of 44 of Ir, against 4% of all others.", "The gradients are those of the magnetic state, whose order, uneven filling of the orbitals or slight distortion can give a site a gradient or an asymmetry that the structure's symmetry forbids. Where it makes a site's atoms differ, the largest is given. Vzz runs from +3.76 to +4.05 at O2, from −2.25 to −1.45 at Ni2 and from −2.36 to −2.23 at Ni3. An NQR line leaves out the hyperfine field of that order, which would split it.", "The remaining notes are on the crystal's structure and ground state.", "The magnetic order is undecided, since most of the net moment is that of Ni spins, alone or in chains or layers, on which the other spins' couplings largely cancel, and no order was obtained that differs only in that these alternate.", "The electrons with a U may settle in several states, and this is the lowest that a search found in this cell."]}, "run_times": {"this_property": ["Our DFT code, r²SCAN+U single point with electric field gradients (11 atoms, 360 k-points, spin-polarised): 30 s on 16 vCPUs (AMD EPYC).", "Our DFT code, r²SCAN+U single point (11 atoms, 360 k-points, spin-polarised): 38 s on 16 vCPUs (AMD EPYC).", "Together these used 18 vCPU-minutes."]}}